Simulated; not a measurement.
{"formula": "RbSrPS4", "space_group": "P2_1/m", "property": "electric field gradients and quadrupole couplings", "method": {"name": "r²SCAN+rVV10", "program": "dft", "known_error": "In our tests on 74 crystals, 83 quadrupole couplings of various elements lay typically 10% from the measured ones, and within 25% four times in five, though small ones can be far off."}, "notes": ["The gradients are for atoms at rest. Vzz is the tensor's principal value of largest size. A coupling is the size of eQVzz/h, for the isotope's tabulated quadrupole moment Q (Stone, IAEA, INDC(NDS)-0833, 2021). A site's number counts its element's sites in the structure's order.", "The remaining notes are on the crystal's structure and ground state.", "The gap in r²SCAN+rVV10 is typically 20 to 30% too narrow, by our tests."], "caution": "Some of these results are doubtful; see the notes after them.", "values": {"sites": {"Rb": {"Vzz_1e21_V_per_m2": -2.69, "asymmetry": 0.88, "Vzz_axis": "along b", "isotope": "87Rb", "quadrupole_coupling_size_MHz": 8.67, "highest_NQR_line_MHz": 4.86}, "Sr": {"Vzz_1e21_V_per_m2": -3.79, "asymmetry": 0.53, "isotope": "87Sr", "quadrupole_coupling_size_MHz": 28.0, "highest_NQR_line_MHz": 4.55}, "P": {"Vzz_1e21_V_per_m2": 0.83, "asymmetry": 0.12}, "S1": {"Vzz_1e21_V_per_m2": 17.8, "asymmetry": 0.04, "isotope": "33S", "quadrupole_coupling_size_MHz": 29.9, "highest_NQR_line_MHz": 14.9}, "S2": {"Vzz_1e21_V_per_m2": 18.7, "asymmetry": 0.04, "isotope": "33S", "quadrupole_coupling_size_MHz": 31.4, "highest_NQR_line_MHz": 15.7}, "S3": {"Vzz_1e21_V_per_m2": 18.2, "asymmetry": 0.04, "isotope": "33S", "quadrupole_coupling_size_MHz": 30.5, "highest_NQR_line_MHz": 15.2}}}, "structure": {"cell": {"a": 6.492, "b": 6.689, "c": 9.025, "beta": 108.52}, "sites": [["Rb", "2e", 0.1984, 0.25, 0.4222], ["Sr", "2e", 0.2755, 0.25, 0.9597], ["P", "2e", 0.6905, 0.25, 0.8031], ["S", "2e", 0.8565, 0.25, 0.0392], ["S", "2e", 0.8927, 0.25, 0.6713], ["S", "4f", 0.5072, 0.5045, 0.2428]], "relaxed_in": "r²SCAN+rVV10", "starting_structure": "a calculated one from the Alexandria database"}, "ground_state": {"method": "r²SCAN+rVV10", "program": "dft", "energy_above_hull_meV_per_atom": 0, "magnetic_order": "none"}, "notes_on_the_results": {"notes": ["Where the asymmetry is near 1, Vzz's sign and axis say little."]}, "run_times": {"this_property": ["r²SCAN+rVV10 single point with electric field gradients (14 atoms, 96 k-points): 12 s on 16 vCPUs (Intel Xeon)."]}}